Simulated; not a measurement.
{"formula": "BaMo6Te3S3", "space_group": "P-6", "property": "optical response and colour of a metal", "method": {"name": "r²SCAN+rVV10", "program": "dft", "known_error": "In our tests on 21 metals, its reflectance near 633 nm missed the measured one by 4 percentage points in the median, but by 19 to 28 in copper, TiN and AuAl₂, and in an earlier test by 38 in VN."}, "notes": ["The spectrum is that of independent particles, without local fields or spin–orbit coupling. The free electrons' damping isn't calculated, but taken as 0.1 eV. The transitions between bands are smeared by 0.1 eV, and their lifetimes, which would smooth peaks and dips, are left out.", "A reflectance is a flat surface's at normal incidence, and the colour is that of its mirror reflection in daylight. They and ε are means over polarisations. The film is free-standing and has that mean ε, and the sunlight is AM1.5G. The sphere is far smaller than the wavelength, and a value for a range is a mean over photon energy."], "caution": "Some of these results are doubtful; see the notes after them.", "structure": {"cell": {"a": 9.105, "c": 4.491}, "sites": [["Ba", "1a", 0, 0, 0], ["Mo", "3j", 0.1685, 0.4991, 0], ["Mo", "3k", 0.1637, 0.6648, 0.5], ["Te", "3k", 0.3299, 0.0275, 0.5], ["S", "3j", 0.0188, 0.6608, 0]], "relaxed_in": "r²SCAN+rVV10", "starting_structure": "a calculated one, made by putting other elements into a structure from the Materials Project or the Crystallography Open Database and relaxing it with the learned potential PET-OMat"}, "values": {"unscreened_plasma_energy_of_free_electrons_eV": null, "polarisation_of_plasmon_and_onset": "none, as they are those of the mean ε", "lowest_plasmon_eV": null, "interband_onset_eV": null, "reflectance_percent": {"450 nm": 43, "550 nm": 43, "633 nm": 41, "650 nm": 40}, "permittivity_at_633_nm": {"ε1": 20, "ε2": 7.2}, "interband_ε2": {"0.5 eV": 0.47, "0.75 eV": 0.07, "1 eV": 0.03, "1.25 eV": 1.4, "1.5 eV": 6.6, "2 eV": 8.4, "3 eV": 14, "5 eV": 11}, "colour_CIELAB": {"L*": 71, "a*": -2, "b*": -1, "C*": 2}, "sunlight_absorbed_by_an_opaque_piece_percent": 60, "daylight_through_a_10_nm_film_percent": 28, "width_of_hyperbolic_range_eV": 0.44, "absorption_of_a_small_sphere_in_water_um2_per_um3": {"400 to 700 nm": 6.2, "700 to 1350 nm": 1.3}, "mean_interband_ε2_from_800_to_2500_nm": 1.6}, "ground_state": {"method": "r²SCAN+rVV10", "program": "dft", "energy_above_hull_meV_per_atom": 24, "magnetic_order": "none"}, "notes_on_the_results": {"notes": ["In this method it is a semimetal, whose few free carriers depend on how the Fermi level is smeared. Their plasma energy comes out about 0.8 eV (0.0 across c and 1.5 along c), which is too rough to count as a value, and the plasmon gets none either.", "Up to 8 eV, the mean ε₂ of the transitions between bands has local peaks of 6.4 at 1.5 eV, 16 at 2.5 eV and 16 at 3.7 eV. It is already over 1 at 0.3 eV, the lowest energy that is looked at, so no onset is given. But it falls under 1 higher up. Counting only energies below 5 eV, it stays there longest from 0.43 eV, and that stretch ends at 1.23 eV.", "At 633 nm, by axis, ε is 15 + 5.4i across c and 28 + 11i along c. Depending on the polarisation, it reflects 37% across c and 49% along c, a contrast of 12 points.", "Between 0.5 and 5 eV, a small sphere of it in water absorbs with its most prominent peak at 0.70 eV, where its cross-section for each volume is 26 μm² per μm³ and ε is −3.4 + 0.92i for the polarisation that absorbs most. By 5 eV that cross-section has risen further, to 42. The sphere's plasmon needs ε₁ near −3.5 and a small ε₂.", "From 0.3 eV, the lowest energy that is looked at, to 0.74 eV the crystal is hyperbolic: ε₁ is negative for one polarisation and positive for another, and in both larger in size than ε₂. The loss matters least at 0.51 eV, where ε is 13 + 0.00i across c and −23 + 2.9i along c. Its upper end is set by the negative ε₁, and just beyond it ε is −0.54 + 0.72i along c.", "The remaining notes are on the crystal's structure and ground state.", "The ground state's bands, in r²SCAN+rVV10, touch or overlap only slightly, and that functional can close a real gap."]}, "run_times": {"this_property": ["r²SCAN+rVV10 single point with independent-particle optics (13 atoms, 128 k-points, 206 bands, k·p interpolation between the k-points): 2.6 min on 4 vCPUs (AMD EPYC)."]}}